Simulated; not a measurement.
{"formula": "Nb5Al4", "space_group": "P6_3/mcm", "property": "relaxed structure and formation energy", "method": {"name": "r²SCAN", "program": "dft", "known_error": "On alloys and other crystals with few anions or none in our tests, it missed measured formation enthalpies by 0.05 eV per atom and volumes by 1.5% on average. Its competing phases and elements may have used any of our builds. Put on one zero, their energies agreed within 0.13 meV per atom in nine of ten, but about one magnetic run in fifty ended in another state."}, "notes": ["A learned potential took the relaxation's first steps, and DFT finished it. No distortion of lower symmetry was looked for, except any that an order of spins or orbitals brings, so the crystal may be unstable against one.", "The hull is built from a list of measured and predicted phases of these elements, in the same method. Most of those were relaxed by a learned potential and then loosely by DFT, which in a few left the potential's cell as it was.", "In our tests the cohesive energies of 22 transition metals missed by 0.4 eV per atom on average, and a compound carries its elements' errors in proportion.", "The states at the Fermi level are averaged over about 0.1 eV.", "A label such as Nb1 counts that element's sites, in the structure's order.", "The formation energy is relative to bcc Nb and fcc Al.", "Our list of phases has no other structure of this formula, so none was compared."], "values": {"formation_energy_eV_per_atom": -0.321, "energy_above_hull_meV_per_atom": 63, "cohesive_energy_eV_per_atom": 5.49, "band_gap_eV": 0.0, "states_at_fermi_level_per_eV_per_atom": 0.52, "unenhanced_sommerfeld_coefficient_mJ_per_K2_per_mol_of_atoms": 1.23, "density_g_per_cm3": 6.24, "volume_Å3_per_atom": 16.93, "magnetic_order": "none", "dimensions_of_bonding": 3, "is_polar": false, "nearest_neighbours_Å": {"Nb–Al": 2.63, "Nb–Nb": 2.73}, "neighbours": {"Nb1": "8 Nb (2 at 2.73 and 6 at 3.22 Å) and 6 Al at 2.85 Å", "Nb2": "7 Al at 2.63 to 2.86 Å and 8 Nb (4 at 3.22 and 4 at 3.54 Å)", "Al1": "6 Nb at 2.63 Å and 2 Al at 2.73 Å", "Al2": "9 Nb at 2.70 to 2.86 Å"}, "lowest_mixture_of_other_formulas": [{"formula": "Nb2Al", "space_group": "P4_2/mnm", "share_of_atoms": 0.733, "formation_energy_eV_per_atom": -0.349, "structure_is_from": "the Materials Project"}, {"formula": "NbAl3", "space_group": "I4/mmm", "share_of_atoms": 0.267, "formation_energy_eV_per_atom": -0.481, "structure_is_from": "the Materials Project"}], "energy_above_that_mixture_meV_per_atom": 63}, "structure": {"cell": {"a": 8.022, "c": 5.469}, "sites": [["Nb", "4d", "1/3", "2/3", 0], ["Nb", "6g", 0.2802, 0, 0.25], ["Al", "2b", 0, 0, 0], ["Al", "6g", 0.6162, 0, 0.25]], "relaxed_in": "r²SCAN", "before_relaxation": {"source": "a guess, made by putting other elements into another crystal's structure, and relaxing or resizing it with learned potentials", "space_group": "P6_3/mcm", "cell": {"a": 8.034, "c": 5.475}, "sites": [["Nb", "4d", "1/3", "2/3", 0], ["Nb", "6g", 0.2816, 0, 0.25], ["Al", "2b", 0, 0, 0], ["Al", "6g", 0.6163, 0, 0.25]]}}, "notes_on_the_results": {"notes": ["The relaxed crystal is itself among the listed phases, one built by analogy with a form of Nb₅Ga₄.", "No lower state came from starting with parallel or opposed spins."]}, "run_times": {"relaxation_and_ground_state": ["The learned potential PET-MAD, first guess at the structure, which DFT may not use (18 atoms): 11 s on 4 vCPUs (Intel Xeon).", "r²SCAN single point, 4 runs (18 atoms): from 7 s (252 k-points, light settings) to 22 s (324 k-points) on 4 vCPUs, summing to 61 s.", "r²SCAN single point, 8 runs (spin-polarised, light settings): from 6 s (18 atoms, 175 k-points) to 59 s (36 atoms, 126 k-points) on 16 vCPUs (AMD EPYC), summing to 2.2 min.", "r²SCAN relaxation (18 atoms, 175 k-points, 5 steps): 9 s on 16 vCPUs (AMD EPYC).", "r²SCAN single point with band energies (18 atoms, 175 k-points, bands at 78 k-points): 15 s on 16 vCPUs (AMD EPYC).", "Together these used 46 vCPU-minutes."]}}